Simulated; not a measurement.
{"material": "amorphous Si₆₂Al₂₆Li₁₂ oxide", "nominal_atomic_percent": {"Al": 9.67, "Li": 4.46, "O": 62.83, "Si": 23.05}, "how_its_cells_were_made": "The learned potential PET-MAD-S 1.6 cooled 6 melts of about 100 atoms (starting temperature 4200 to 4500 K) at 120 K/ps, with its pressure corrected to DFT's, to 45% of their starting temperature, and then to 300 K in a few ps. VASP, in r²SCAN+rVV10 without spin, then relaxed each glass's atoms and volume at 0 K. Springs kept the hot anions from pairing. So fast a quench leaves more disorder than a real glass has, and the composition may really crystallise or unmix.", "cells": 6, "density": {"method": "The volume that VASP's r²SCAN+rVV10 gave after the learned potential's quench.", "known_error": "It was 4% from the measured density (root mean square) in 45 oxide glasses and dense films.", "g_per_cm3": 2.42}, "thermal_conductivity": {"method": "Calculated by the harmonic theory of Allen and Feldman, in r²SCAN+rVV10 without spin, by our plane-wave PAW DFT code. That relaxed each cell's atoms again at its volume, to 0.003 eV/Å, and found its force constants by perturbation theory, at 500 eV and Γ. They were interpolated to 4×4×4 wavevectors, with the long-ranged forces of the Born charges. A mode's diffusivity sums its couplings to the others by the heat flux, and we gave that sum's delta function a Gaussian's standard deviation of 1.5 meV, which is four spacings of the lower half of the modes. The modes have Bose–Einstein statistics, and the structure is frozen at every temperature. Anharmonicity, the long free paths of sound waves, any electrons' heat and a film's interfaces are left out.", "known_error": "It usually reads low, and it failed its check on films. For about 55 bulk oxide glasses at room temperature, it gave a median 0.8 of the measured value, and 0.65 to 1.1 for eight in ten. About a quarter of those were measured as diffusivities, which we multiplied by our own heat capacities. For 19 oxide and nitride films the median was 0.8 too, but that range was 0.5 to 1.6, and it predicted the changes between one laboratory's films no better than assuming none. In–Zn and In–Ga–Zn oxides read 0.45 to 0.75, and no oxide of Hf or Zr could be checked. Other temperatures are nearly unchecked, and the cold values can be much lower still, as Si₃N₄'s was at 100 K.", "numerical_tests": "In tests on three to fourteen oxide cells each, other k-points, a higher cutoff or HSE06 moved the value at 300 K by under 2%. Twice the atoms moved Al₂O₃'s by 2%, and SiO₂'s by −1 ± 8%. VASP's force constants, with our own sum, agreed within 3% in two cells.", "cautions": ["Some of these results are doubtful; see the notes after them."], "at_300_k_w_per_m_k": 1.02, "its_standard_error_over_the_cells": 0.01, "by_cell_at_300_k_w_per_m_k": {"1": 1.01, "2": 1.05, "3": 1.05, "4": 0.991, "5": 1.02, "6": 0.98}, "thermal_diffusivity_at_300_k_mm2_per_s": 0.535, "by_temperature_w_per_m_k": {"100 K": 0.484, "150 K": 0.688, "200 K": 0.833, "250 K": 0.939, "300 K": 1.02, "400 K": 1.12, "500 K": 1.19, "600 K": 1.23}, "notes_on_the_results": {"cautions": ["In cell 4, some interpolated modes away from Γ are imaginary, and are left out."]}}, "minimum_thermal_conductivity": {"method": "Cahill and Pohl's formula, for comparison, with the speeds of sound from Voigt's averages of VASP's r²SCAN+rVV10 elastic constants. For those a learned potential proposed how the ions follow a strain.", "known_error": "For about 75 oxides and nitrides, the value at 300 K was a median 1.0 times the measured one, and 0.7 to 1.6 for eight in ten. Such cells' Young's moduli average about a fifth under the measured ones, so the speeds are probably a tenth low.", "longitudinal_and_transverse_speeds_km_per_s": [5.99, 3.54], "at_300_k_w_per_m_k": 1.1, "at_high_temperature_w_per_m_k": 1.3}, "thermodynamics": {"method": "Our harmonic sums over the same r²SCAN+rVV10 modes of our DFT code, at constant volume.", "known_error": "They weren't checked against measurements. They leave out anharmonicity, expansion, the glass transition and the configurational entropy.", "heat_capacity_j_per_g_k": {"100 K": 0.272, "150 K": 0.436, "200 K": 0.575, "250 K": 0.691, "300 K": 0.786, "400 K": 0.929, "500 K": 1.02, "600 K": 1.09}, "vibrational_entropy_at_300_k_j_per_k_and_mole_of_atoms": 14.3, "zero_point_energy_mev_per_atom": 98.9}, "vibrations": {"method": "Our sums over the same harmonic r²SCAN+rVV10 modes and Allen–Feldman diffusivities of our DFT code, with the cells pooled. A participation ratio is 1 where all atoms share a mode's energy equally.", "known_error": "They weren't checked against measurements. In four cells of various glasses, VASP's wavenumbers agreed within about 5 cm⁻¹ (root mean square). So small a cell describes the lowest band poorly, and overstates a localised mode's participation ratio.", "columns": ["per cent of the modes", "their mean diffusivity in mm²/s", "per cent of the conductivity at 300 K", "their mean participation ratio at Γ", "per cent of the infrared intensity at Γ, by the Born charges of every cell"], "by_wavenumber_per_cm": {"0 to 100": [5.3, 0.986, 15.8, 0.47, 0.2], "100 to 200": [11.8, 0.774, 26.7, 0.49, 1.0], "200 to 300": [13.0, 0.602, 21.2, 0.46, 2.3], "300 to 400": [13.7, 0.474, 15.8, 0.47, 6.0], "400 to 500": [11.6, 0.359, 8.8, 0.45, 10.1], "500 to 600": [6.9, 0.316, 3.8, 0.36, 5.1], "600 to 700": [6.4, 0.347, 3.2, 0.32, 5.9], "700 to 800": [7.8, 0.276, 2.5, 0.3, 7.4], "800 to 900": [4.7, 0.136, 0.6, 0.17, 7.6], "900 to 1000": [4.7, 0.105, 0.3, 0.11, 17.4], "1000 to 1100": [7.3, 0.202, 0.8, 0.18, 22.4], "1100 to 1200": [5.7, 0.269, 0.6, 0.17, 12.6], "1200 to 1300": [1.2, 0.165, 0.1, 0.06, 1.9]}}, "dielectric_response": {"method": "Perturbation theory in r²SCAN+rVV10 by our DFT code, on a shifted 2×2×2 mesh, with the ions' part from the harmonic modes at Γ. One soft mode can dominate that part in a cell, so these are medians over every cell.", "known_error": "These weren't themselves checked against measurements. In 356 oxide cells both constants were a median 2% above those of a method in VASP, whose static constant erred by about 25% against measured oxides. That one was 1.6 to 1.8 times too high for five of nine films with much La or Zr, and only 0.4 to 0.6 of the four highest measured constants, those of Nb₂O₅, SrTa₂O₆, LaLuO₃ and a bismuth borate.", "electronic_dielectric_constant": 2.32, "static_dielectric_constant": 5.34, "mean_born_charges_e": {"Al": 2.66, "Li": 1.07, "O": -1.65, "Si": 3.16}}, "run_times": ["r²SCAN+rVV10 relaxation, perturbation theory with a field and Allen–Feldman sums in our DFT code, 6 runs (99 to 100 atoms): 339 to 477 s each on 16 vCPUs (AMD EPYC, Intel Xeon)."]}